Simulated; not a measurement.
{"formula": "K3LiU2S6", "space_group": "C2/m", "property": "plasma frequency and Fermi velocity", "method": {"name": "r²SCAN+rVV10", "program": "The DFT code and BoltzTraP2 26.3.1", "known_error": "In our tests on 28 metals, its plasma frequencies missed the measured ones by 13% in the median and were mostly too high, most of all in the magnets Fe and FeSn, at 1.7 and 2.6 times the measured."}, "notes": ["BoltzTraP2 interpolated the bands from 1530 irreducible k-points. The sums over the Fermi surface are at 300 K, without spin–orbit coupling. The plasma frequency is Drude's, unscreened. All electrons are taken to have one mean free path λ, which isn't calculated. Correlations that make electrons heavier are left out.", "In reality an actinide's 5f bands are much changed by spin–orbit coupling and by correlation, which are left out, so these figures are only a rough guide wherever those bands reach the Fermi level.", "These are the figures of the magnetic order that is given, and can change much with that order.", "The remaining notes are on the crystal's structure and ground state.", "A partly filled 5f shell has several states in r²SCAN, and a calculation can end in one that is up to 0.1 eV per atom above the lowest, with another gap and another ranking of the magnetic orders.", "The ground state's moments on uranium are the spins alone, without the orbital moments that spin–orbit coupling brings. The real moments on uranium, and their order, may be quite different, or they may vanish.", "r²SCAN puts the filled 5f levels of uranium too high and the empty ones too low, which can close a gap, and then makes its magnetic order unreliable.", "The ground state's two gaps alone don't show whether spin–orbit coupling has inverted the bands.", "r²SCAN+rVV10 can give a metal moments that are too large, or that the real one lacks, and can choose the wrong order."], "caution": "Some of these results are doubtful; see the notes after them.", "values": {"plasma_frequency_eV": 0.38, "rms_fermi_velocity_1e5_m_per_s": 1.06, "resistivity_times_mean_free_path_1e-16_ohm_m2": 382, "lowest_plasma_frequency_eV": 0.07, "highest_plasma_frequency_eV": 0.53, "resistivity_times_mean_free_path_along_best_axis_1e-16_ohm_m2": 205, "resistivity_times_mean_free_path_along_worst_axis_1e-16_ohm_m2": null, "spin_polarisation_of_current_percent": 100}, "structure": {"cell": {"a": 6.991, "b": 12.11, "c": 7.584, "beta": 107.71}, "sites": [["K", "2a", 0, 0, 0], ["K", "4g", 0, 0.341, 0], ["Li", "2d", 0, 0.5, 0.5], ["U", "4h", 0, 0.1672, 0.5], ["S", "4i", 0.2205, 0, 0.7002], ["S", "8j", 0.2423, 0.3255, 0.7045]], "relaxed_in": "r²SCAN+rVV10", "starting_structure": "a calculated one from the Alexandria database"}, "ground_state": {"method": "r²SCAN+rVV10", "program": "dft", "energy_above_hull_meV_per_atom": 1, "magnetic_order": "ferromagnetic", "kind_of_order_is_decided_in_this_method": false}, "notes_on_the_results": {"notes": ["The plasma frequency is 0.53 eV along a, 0.39 along b and 0.07 normal to the ab plane, with a root mean square of 0.38.", "The resistivity times λ is 205 × 10⁻¹⁶ Ω m² along a, 353 along b and 7600 normal to the ab plane, with a harmonic mean of 382. A product of over 999 isn't given as a value, since it is only rough, and the k-mesh's noise can make it far too low.", "The mean plasma frequency is 0.38 eV for the majority spin and 0.00 eV for the minority spin, which add in squares. In these sums the two spins have 0.13 and 0.00 states per eV and atom. With one relaxation time, the current's spin polarisation is 100%, in favour of the majority spin.", "A plasma frequency under 0.2 eV may be mostly the k-mesh's noise.", "In this method it has few carriers, whose number rests on a slight overlap of the bands, so these figures are only rough.", "The remaining notes are on the crystal's structure and ground state.", "The magnetic order is undecided, since the lowest states are too close to rank with confidence.", "The ground state's bands, in r²SCAN+rVV10, touch or overlap only slightly, and that functional can close a real gap."]}, "run_times": {"this_property": ["r²SCAN+rVV10 single point with band energies, 8 runs (12 atoms, 384 k-points, spin-polarised): from 82 s (bands at 320 k-points) to 2.2 min (bands at 78 k-points) on 16 vCPUs (Intel Xeon), summing to 14 min.", "BoltzTraP2, band interpolation and Boltzmann transport, 4 runs (12 atoms, 4 bands): from 2 s (78 irreducible k-points) to 10 s (1,530 irreducible k-points) on 4 vCPUs (AMD EPYC), summing to 18 s.", "Together these used 3.7 vCPU-hours."]}}